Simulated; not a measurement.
{"step": "Rh(CO)* → Rh* + CO*", "face": "Rh(111)", "about": "Part of a network of reactions for the thermal atomic layer deposition of Rh on itself. The slab was cut from the crystal at rev-vdW-DF2's lattice (a = 3.811 Å), and is 6.6 Å thick, with its lowest 50% of atoms held. In rev-vdW-DF2's tests of this slab with Cl, CO and an adatom, a finer k-mesh than the energies' moved an energy of adsorption by up to 0.01 eV (0.6%), a wider cell (where the site was the same) by 0.04 eV (2.1%), and more held layers by 0.06 eV (3.0%), where the percentages are of those energies' mean size. The clean slab has no moment in rev-vdW-DF2, but r²SCAN+rVV10 has a magnetic state that is 3 meV an atom lower, which isn't used.", "method": "Plane-wave PAW DFT in our DFT code. rev-vdW-DF2 made the structures and vibrations, from starts that learned potentials proposed, and r²SCAN+rVV10, optB88-vdW and RPBE are single points on those structures. optB88-vdW is close kin to rev-vdW-DF2, so their agreement shows little, and RPBE has no dispersion, so it binds large fragments too weakly. A star marks what is adsorbed. Each fragment is alone in its cell on a clean face, where a film that grows is crowded and rough. Energies are electronic, with no zero-point energy unless they say so. The slab is Rh64, with its lowest 32 atoms held, in a cell of 1.01 nm² by 22.5 Å, with a dipole correction. Its k-mesh is 2×2 shifted for structures and 3×3 shifted for energies, which are extrapolated from a Gaussian smearing of 0.2 eV. Each energy had a search for lower electronic states. rev-vdW-DF2's also tested for a magnet, and the other methods have spin only where it found one. Wavenumbers are with the slab held still, so by the reduced mass the stretch of a bond to one of its atoms is too low, by up to about half where that atom is much the lighter. Reactants and products are each at their lowest found, and apart, from runs that aren't among those timed here. Atoms count as bonded within 1.22 times the sum of their covalent radii plus 0.1 Å, and hollows of different stacking aren't told apart.", "search": "The learned potential PET-MAD began 18 scans and 40 guesses with the bonds half made, and refined the lowest, which it also tried at 24 other places. Another learned potential climbed from 32 copies of the lowest tops. DFT tried 4 of the lowest paths, and a lower one may exist. Moves between sites and conformers are taken to be faster than the step. One calculator jumped between all these structures, which is the likely cause of any warning on its trajectory's energy.", "known_errors": ["Against 15 barriers of small molecules on Ru, Rh, Ir and NiAl, derived from measurements (three are those of functionals that match molecular beams, one of them RPBE), the mean absolute error was 0.41 eV (46% of the mean size) in rev-vdW-DF2, 0.50 (55%) in r²SCAN+rVV10, 0.35 (39%) in optB88-vdW and 0.16 (18%) in RPBE. On average rev-vdW-DF2 put the 7 from the gas 0.56 eV (77%) too low, the 5 splittings on the surface 0.29 eV (31%) too low and the 3 recombinations 0.28 eV (22%) too high. In rev-vdW-DF2, 29 differences between them of over 0.2 eV (0.87 on average) were 58% off, and 86% had the right sign. So rev-vdW-DF2 missed our pass mark (0.2 eV and 25%, with differences under 50% off and 85% right in sign). RPBE met it. Trends between faces are barely tested. No measured case had a halogen, a precursor or a large ligand, or was on Mo or a silicide.", "In all 26 whole reactions that were checked against tabulated enthalpies (of metal halides, carbonyls and RuO₄), all four methods put the way from the gaseous precursor to the film too far uphill, by a mean 1.6 to 1.9 eV a molecule (47% to 57% of the mean size). Their spread doesn't show this error, and how it's shared among the steps is unknown.", "A random 162 steps were searched again on PET-MAD alone, about three times as hard and from another seed. In rev-vdW-DF2 its top was over 0.1 eV lower (about 14% of a typical barrier) in 24, and that much higher in 11. Only 10 of the lower ones were converged saddles that lead to the products, and those were at most 0.5 eV lower.", "As a test of the program alone, VASP made r²SCAN+rVV10 single points on the same structures for 1099 steps of smaller fragments without spin. Its barriers differed from our DFT code's by a mean 0.004 eV (0.6% of their mean size), and by at most 0.03."], "outcome": "The top is a saddle that was converged on DFT's forces, with a negative curvature along its mode. DFT relaxations from its two sides gave the structures before and after it. Those could stop at 0.05 eV/Å, so either may be a shelf and no true minimum.", "top_above_the_reactants_eV": {"rev-vdW-DF2": 0.35, "r²SCAN+rVV10": 0.31, "optB88-vdW": 0.34, "RPBE": 0.42, "range": "0.11 eV, 31% of their mean size (0.04 eV without RPBE)"}, "reaction_energy_eV": {"rev-vdW-DF2": 0.14, "r²SCAN+rVV10": 0.17, "optB88-vdW": 0.18, "RPBE": 0.25, "range": "0.11 eV, 59% of their mean size (0.04 eV without RPBE)", "signs": "agree"}, "rates": {"about": "By transition-state theory, at kT/h over the highest in free energy of the top and the two sides, with no tunnelling, diffusion or count of equivalent paths. Where two fragments meet, a constant is per site, and is to be multiplied by both coverages. The adsorbate's atoms vibrate harmonically on a rigid slab, with imaginary modes and those under 50 cm⁻¹ raised to that, which understates the entropy of what is loosely bound.", "°C": [200, 300, 400], "forward": {"rev-vdW-DF2_zero_point_change_to_the_top_eV": -0.02, "rev-vdW-DF2_prefactor_over_the_top_at_300_°C_per_s": "5.7e+12", "log10_rate_constant_per_s": {"rev-vdW-DF2": [9.2, 9.9, 10.3], "r²SCAN+rVV10": [9.6, 10.2, 10.6], "optB88-vdW": [9.3, 9.9, 10.4], "RPBE": [8.5, 9.3, 9.8], "range": [1.1, 0.9, 0.8], "range_without_RPBE": [0.4, 0.3, 0.3]}}, "backward": {"rev-vdW-DF2_zero_point_change_to_the_top_eV": 0.0, "rev-vdW-DF2_prefactor_over_the_top_at_300_°C_per_s": "8.2e+12", "log10_rate_constant_per_s": {"rev-vdW-DF2": [10.7, 11.1, 11.4], "r²SCAN+rVV10": [11.4, 11.7, 11.9], "optB88-vdW": [11.2, 11.5, 11.7], "RPBE": [11.1, 11.4, 11.7], "range": [0.7, 0.6, 0.5], "range_without_RPBE": [0.7, 0.6, 0.5]}}}, "in_rev-vdW-DF2": {"apart": {"Rh(CO)*": "Rh to 3 Rh; C to 1 Rh", "Rh*": "Rh to 3 Rh", "CO*": "C to 3 Rh"}, "along_the_path": {"before": {"eV_against_the_top_on_the_structures_mesh": -0.12, "parting_Rh1–C2_Å": 2.02, "bonded": "Rh to 3 Rh; C to 1 Rh"}, "top": {"eV_against_the_top_on_the_structures_mesh": 0.0, "parting_Rh1–C2_Å": 2.54, "bonded": "Rh to 3 Rh; C to 1 Rh"}, "after": {"eV_against_the_top_on_the_structures_mesh": -0.05, "parting_Rh1–C2_Å": 3.31, "bonded": "Rh to 3 Rh; C to 1 Rh"}}, "at_the_top": {"bonds_to_the_slab_Å": {"Rh1–Rh(s)": [2.48, 2.48, 2.51], "C2–Rh(s)": [1.84]}, "own_bonds_Å": {"Rh1–C2": 2.54, "C2–O3": 1.18}, "bader_charge_e": -0.12, "bader_charges_e": {"Rh1": 0.11, "C2": 0.88, "O3": -1.12}, "work_function_eV": {"clean": 5.43, "with_it": 5.22}, "d_band_centre_of_the_bonded_atoms_when_clean_eV": -1.77, "largest_move_of_a_slab_atom_Å": 0.21, "wavenumbers_cm-1": "78i 62 76 96 175 233 383 431 1840", "structure_Å": "Rh1 0.00 0.00 1.91; C2 2.19 1.28 1.98; O3 1.96 1.16 3.13; Rh(s) -1.47 -0.84 0.06; Rh(s) 1.32 -0.88 0.01; Rh(s) -0.11 1.59 0.01; Rh(s) 2.62 1.51 0.21"}}, "run_times": ["a search for a fragment's poses with the learned potential PET-MAD (67 atoms): 126 s on 16 vCPUs (AMD EPYC).", "a search for a step's saddles with the learned potential PET-MAD (67 atoms): 878 s on 16 vCPUs (AMD EPYC).", "rev-vdW-DF2 search for a saddle and its ends in our DFT code, with the learned potential PET-MAD choosing the steps, 2 runs (67 atoms): 224 to 474 s each on 16 vCPUs (AMD EPYC).", "rev-vdW-DF2 relaxation of a slab in our DFT code (64 atoms): 27 s on 16 vCPUs (AMD EPYC).", "rev-vdW-DF2 single point on a slab in our DFT code, with a search for lower electronic states, 3 runs (64 to 67 atoms): 21 to 254 s each on 16 vCPUs (AMD EPYC).", "r²SCAN+rVV10 single point on a slab in our DFT code, with a search for lower electronic states, 2 runs (64 to 67 atoms): 103 to 125 s each on 16 vCPUs (AMD EPYC).", "optB88-vdW single point on a slab in our DFT code, with a search for lower electronic states, 2 runs (64 to 67 atoms): 43 to 62 s each on 16 vCPUs (AMD EPYC).", "RPBE single point on a slab in our DFT code, with a search for lower electronic states, 2 runs (64 to 67 atoms): 26 to 36 s each on 16 vCPUs (AMD EPYC).", "searches for saddles and their ends with a learned potential, and not DFT (67 atoms): 12 s on one shared H100.", "rev-vdW-DF2 force constants of an adsorbate by finite differences in our DFT code (67 atoms): 197 s on 16 vCPUs (AMD EPYC)."]}